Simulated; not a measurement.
{"formula": "Mg2ScNbN4", "space_group": "P2/m", "property": "band gap under pressure", "method": {"name": "r²SCAN, from cells of slightly less and more volume with the shape and atoms relaxed, at 0 K", "program": "dft", "known_error": "In our tests of r²SCAN on nine mostly stiff crystals without moments, the gap's dE/d ln V was on average 1.0 eV from the measured one and its dE/dP 7 meV per GPa, though a soft crystal's error per GPa can be many times that."}, "values": {"gap_slope_with_pressure_meV_per_GPa": -5.9, "gap_slope_with_log_volume_eV": 1.16, "least_direct_gap_slope_with_log_volume_eV": 1.16, "hydrostatic_bulk_modulus_GPa": 197}, "structure": {"cell": {"a": 5.357, "b": 3.126, "c": 5.408, "beta": 109.3}, "sites": [["Mg", "1a", 0, 0, 0], ["Mg", "1f", 0, 0.5, 0.5], ["Sc", "1e", 0.5, 0.5, 0], ["Nb", "1g", 0.5, 0, 0.5], ["N", "2m", 0.2645, 0, 0.7416], ["N", "2n", 0.2653, 0.5, 0.265]], "relaxed_in": "r²SCAN", "starting_structure": "a calculated one from the Alexandria database"}, "ground_state": {"method": "r²SCAN", "program": "dft", "energy_above_hull_meV_per_atom": 33, "band_gap_eV": 0.53, "magnetic_order": "none"}, "notes_on_the_results": {"notes": ["With 2% less and more volume (steps of 0.02 in ln V), and the shape and atoms relaxed, the pressure changes by +4.11 and −3.78 GPa, which is a bulk modulus of 197 GPa. Each 1% of volume changes a by 0.38%, b by 0.31% and c by 0.30%, and the angles too.", "The r²SCAN gap changes by −24 meV when squeezed and by +22 meV when stretched, so dE/d ln V is 1.16 eV and dE/dP is −5.9 meV per GPa.", "The gap stays direct, so the least direct gap has nearly the same slope.", "The remaining notes are on the crystal's structure and ground state.", "At its size, the gap in r²SCAN is typically 20 to 40% too narrow, by our tests, and can be under half the real one."]}, "run_times": {"this_property": ["r²SCAN relaxation in a fixed cell, 7 runs (8 atoms, 420 k-points): from 7 s (1 step) to 11 s (3 steps) on 16 vCPUs (AMD EPYC), summing to 64 s.", "r²SCAN single point with band energies, 3 runs (8 atoms, 250 k-points): from 12 s (bands at 108 k-points) to 12 s (bands at 94 k-points) on 4 vCPUs (AMD EPYC), summing to 36 s.", "Together these used 19 vCPU-minutes."]}}